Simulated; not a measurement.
{"formula": "Ba2CaUO6", "space_group": "C2/m", "property": "refractive index and optical absorption", "method": {"name": "r²SCAN by independent particles, moved to HSE06's gap, without excitons, local fields, phonons or spin–orbit coupling", "program": "dft", "known_error": "In our tests on 54 crystals with direct gaps over 1.2 eV, it missed the refractive index measured below the gap by 3% on average, while Abbe numbers were about a quarter too high, and absorption near the edge was often only half the measured."}, "notes": ["The onsets share the error of HSE06's gap. In our three tests on gaps that end in an empty f level, HSE06 without spin–orbit coupling lay 0 to 1.1 eV above the measured optical gap.", "Coordinates of k are in the reciprocal axes of the conventional cell.", "The remaining notes are on the crystal's structure and ground state.", "Where empty 5f levels set the gap, that in r²SCAN can be far narrower than a hybrid functional's, and we haven't tested it against measurement.", "With spin–orbit coupling a gap in r²SCAN is usually too narrow, so it needn't be nearer the real one than the gap without."], "caution": "Some of these results are doubtful; see the notes after them.", "values": {"refractive_index_at_long_wavelengths": 1.95, "electronic_permittivity": 3.79, "refractive_index_at_589_nm": 1.98, "refractive_index_at_589_nm_by_polarisation": {"along b": 1.98, "nearly perpendicular to the bc plane": 1.98, "at 8° from c": 2.0}, "birefringence_at_long_wavelengths": 0.021, "birefringence_at_589_nm": 0.022, "abbe_number": 36, "onset_of_direct_absorption_at_1_per_μm_eV": 4.81, "onset_above_band_gap_eV": 0.69, "onset_of_direct_absorption_at_10_per_μm_eV": 5.08, "direct_absorption_at_589_nm_per_μm": 0, "efficiency_of_an_ideal_solar_cell_0.5_μm_thick_by_direct_absorption_percent": 0.0}, "structure": {"cell": {"a": 10.617, "b": 6.117, "c": 6.193, "beta": 125.52}, "sites": [["Ba", "4i", 0.2502, 0, 0.7431], ["Ca", "2a", 0, 0, 0], ["U", "2d", 0, 0.5, 0.5], ["O", "4i", 0.2652, 0, 0.1902], ["O", "8j", 0.0413, 0.2621, 0.3063]], "relaxed_in": "r²SCAN", "starting_structure": "a calculated one from the Alexandria database"}, "ground_state": {"method": "r²SCAN", "program": "dft", "energy_above_hull_meV_per_atom": 0, "magnetic_order": "none"}, "notes_on_the_results": {"notes": ["Every transition is moved up by 1.68 eV, which makes the least direct gap 4.13 eV, as in HSE06. That is also its band gap, to within 0.02 eV.", "The transition across r²SCAN's least direct gap, at the zone-boundary point k = (1, 0, 0), is forbidden or nearly so: its Kane energy 2|p|²/m is under 0.01 eV. No transition at that point up to 3.0 eV higher has a mean Kane energy of 1 eV.", "Direct absorption that is under 1 per μm, but can still matter in a thick piece, begins at the least direct gap of 4.13 eV.", "Some polarisation reaches 1 per μm at 4.66 eV, and at 4.92 eV all of them do, a spread of 0.26 eV. The first polarisation lies along c and the last at 61° from c, 62° apart. In between, the strongest absorption falls back to 1.0 per μm, at 4.78 eV.", "Up to 11 eV, the mean ε₂, smoothed by 0.1 eV, has peaks of 3.1 at 5.7 eV, 2.4 at 6.8 eV, 4.9 at 7.8 eV and 6.3 at 9.3 eV.", "With an empty 5f shell, the real absorption can begin far under HSE06's gap. UO₃'s begins about 1 eV under it (Wei et al., Chem. Sci. 16, 6744, 2025), and uranyl salts absorb from 2.5 eV (Skrodzki et al., Sci. Rep. 8, 11629, 2018), though our HSE06 gives UO₂F₂ a gap of 5.0 eV. If p, d or f levels of uranium form a band edge, spin–orbit coupling mixes them, which can brighten a weak or forbidden transition, though not one that parity forbids, and can shrink the spread between polarisations. r²SCAN misplaces the f levels of uranium, so the transitions from or to them are unreliable.", "Spin–orbit coupling, which is left out, narrows the least direct gap by 0.30 eV, and may move the onsets by as much."]}, "run_times": {"this_property": ["HSE06 single point with band energies (10 atoms, 60 k-points, bands at 7 k-points): 75 s on 16 vCPUs (Intel Xeon).", "r²SCAN single point with independent-particle optics (10 atoms, 5×5×5 k-mesh, 101 bands, k·p interpolation between the k-points): 58 s on 4 vCPUs (Intel Xeon).", "r²SCAN single point with independent-particle optics (10 atoms, 5×5×5 k-mesh, 1 k-point for the optics, 43 empty bands): 24 s on 4 vCPUs (Intel Xeon).", "Together these used 25 vCPU-minutes."]}}